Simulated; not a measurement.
{"formula": "CsBeVTe3", "space_group": "P2_1/m", "property": "refractive index and optical absorption", "method": {"name": "r²SCAN+rVV10 by independent particles, moved to HSE06's gap, without excitons, local fields, phonons or spin–orbit coupling", "program": "dft", "known_error": "In our test on PbTe, whose gap spin–orbit coupling nearly closes, this method falsely made it a solar cell of 28% efficiency."}, "notes": ["In a magnet one shift for all transitions is crude, and those within an ion's own shell, which colour many such crystals, are missing. If p, d or f levels of Te form a band edge, spin–orbit coupling mixes them, which can brighten a weak or forbidden transition, though not one that parity forbids, and can shrink the spread between polarisations.", "Spin–orbit coupling, which is left out, may change the gap and this spectrum.", "HSE06 can open a false gap in a magnetic chalcogenide, pnictide or intermetallic compound of V, Cr, Fe, Co or Ni that is really a metal, or make a real gap far too wide: in one of our tests three times the measured one.", "The onsets share the error of HSE06's gap. In our tests on 44 magnetic insulators of 3d metals, HSE06 missed the measured gap, mostly an edge of absorption, by 0.7 eV on average, and was usually too wide.", "Coordinates of k are in the reciprocal axes of the conventional cell.", "The remaining notes are on the crystal's structure and ground state.", "Without a U, the gap in r²SCAN+rVV10 of a compound with moments on an open d shell can be several times too narrow.", "With spin–orbit coupling a gap in r²SCAN+rVV10 is usually too narrow, so it needn't be nearer the real one than the gap without.", "r²SCAN+rVV10 can choose the wrong magnetic order, or give one to a crystal that really has none."], "caution": "Some of these results are doubtful; see the notes after them.", "structure": {"cell": {"a": 10.024, "b": 4.053, "c": 10.317, "beta": 116.68}, "sites": [["Cs", "2e", 0.2025, 0.25, 0.2416], ["Be", "2e", 0.0788, 0.25, 0.5971], ["V", "2e", 0.6428, 0.25, 0.1219], ["Te", "2e", 0.1509, 0.25, 0.8535], ["Te", "2e", 0.5217, 0.25, 0.835], ["Te", "2e", 0.8007, 0.25, 0.4467]], "relaxed_in": "r²SCAN+rVV10", "starting_structure": "a calculated one from the Alexandria database"}, "values": {"refractive_index_at_long_wavelengths": 3.11, "electronic_permittivity": 9.7, "refractive_index_at_589_nm": 2.98, "refractive_index_at_589_nm_by_polarisation": {"at 51° from a": 2.94, "along b": 3.07, "at 24° from c": 3.0}, "birefringence_at_long_wavelengths": 0.703, "birefringence_at_589_nm": 0.13, "abbe_number": null, "onset_of_direct_absorption_at_1_per_μm_eV": 0.68, "onset_above_band_gap_eV": 0.48, "onset_of_direct_absorption_at_10_per_μm_eV": 1.05, "direct_absorption_at_589_nm_per_μm": 16, "efficiency_of_an_ideal_solar_cell_0.5_μm_thick_by_direct_absorption_percent": 1.4}, "ground_state": {"method": "r²SCAN+rVV10", "program": "dft", "energy_above_hull_meV_per_atom": 17, "magnetic_order": "ferromagnetic", "kind_of_order_is_decided_in_this_method": false}, "notes_on_the_results": {"notes": ["Spin–orbit coupling takes much of r²SCAN+rVV10's gap, so this spectrum, which lacks it, may be far from the real one.", "Every transition is moved down by 0.24 eV, which makes the least direct gap 0.39 eV, as in HSE06. The band gap in HSE06 is 0.20 eV, and without a phonon or the flip of a spin nothing is absorbed between the two.", "The transition across r²SCAN+rVV10's least direct gap, at the zone-boundary point k = (0.5, 0, 0), is weak: its Kane energy 2|p|²/m is 0.10 eV, as a mean over polarisations. That is summed over the 2 transitions within about 0.03 eV of the lowest. The first transition at that point whose mean Kane energy is 1 eV or more lies 1.31 eV higher.", "Some polarisation reaches 1 per μm at 0.66 eV, and at 0.76 eV all of them do, a spread of 0.10 eV. The first polarisation lies along b and the last at 22° from c, 90° apart.", "Up to 7 eV, the mean ε₂, smoothed by 0.1 eV, has peaks of 4.8 at 1.1 eV, 4.7 at 2.2 eV and 8.5 at 4.9 eV.", "Light of 589 nm lies above the direct gap, so the index there is the real part of a complex one, which we haven't tested and which can change fast with the wavelength. The mean index doesn't rise from 656 nm to 486, where it is 2.96 and 2.93, so it has no Abbe number.", "Sunlight (AM1.5G) offers 69.0 mA/cm² above the band gap of 0.20 eV, of which a film 500 nm thick on a mirror, with no reflection at its front, absorbs 62.2 by direct transitions. With only the radiative loss of a perfect absorber with that gap, a film's efficiency would be 1.4%.", "The remaining notes are on the crystal's structure and ground state.", "The magnetic order is undecided, since the lowest states are too close to rank with confidence."]}, "run_times": {"this_property": ["HSE06 single point with band energies, 2 runs (12 atoms, 20 k-points, bands at 5 k-points, spin-polarised): 80 to 88 s each on 16 vCPUs (Intel Xeon).", "PBEsol+U single point, 3 runs (12 atoms, 12 k-points, spin-polarised): 36 s to 2.6 min each on 4 vCPUs (Intel Xeon), summing to 5.6 min.", "PBEsol+U search for the lowest filling of the orbitals (12 atoms, 12 k-points, spin-polarised, light settings): 4.7 min on 4 vCPUs (Intel Xeon).", "PBEsol+U single point (12 atoms, 12 k-points, spin-polarised): 16 s on 4 vCPUs (Intel Xeon).", "r²SCAN+rVV10 single point with independent-particle optics (12 atoms, 120 k-points, 60-point k-mesh for the optics, 150 bands, k·p interpolation between the k-points, spin-polarised): 1.8 min on 16 vCPUs (Intel Xeon).", "r²SCAN+rVV10 single point with independent-particle optics (12 atoms, 120 k-points, 1 k-point for the optics, 30 empty bands, spin-polarised): 61 s on 16 vCPUs (Intel Xeon).", "Together these used 2.2 vCPU-hours."]}}